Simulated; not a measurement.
{"formula": "Zn2P2S6", "space_group": "R-3", "property": "refractive index and optical absorption", "method": {"name": "r²SCAN+rVV10 by independent particles, moved to HSE06's gap, without excitons, local fields, phonons or spin–orbit coupling", "program": "dft", "known_error": "In our tests on 54 crystals with direct gaps over 1.2 eV, it missed the refractive index measured below the gap by 3% on average, while Abbe numbers were about a quarter too high, and absorption near the edge was often only half the measured."}, "notes": ["Local fields would lower the index and the absorption most for light polarised perpendicular to its layers. In our tests on four layered semiconductors, that index less the one within the layers was 0.2 to 0.6 too high, so a large birefringence may be half the real one, and a small one many times too small or of the wrong sign.", "The onsets share the error of HSE06's gap. In our tests on 150 semiconductors to which it gave 1 to 4 eV, HSE06 missed the measured gap by 0.3 eV on average, and was up to about 1 eV too narrow in ionic ones.", "Coordinates of k are in the reciprocal axes of the conventional cell.", "The remaining notes are on the crystal's structure and ground state.", "The gap in r²SCAN+rVV10 is typically 20 to 30% too narrow, by our tests."], "structure": {"cell": {"a": 5.946, "c": 19.301}, "sites": [["Zn", "6c", 0, 0, 0.167], ["P", "6c", 0, 0, 0.4431], ["S", "18f", 0.0009, 0.3315, 0.5827]], "relaxed_in": "r²SCAN+rVV10", "starting_structure": "a calculated one from the Open Quantum Materials Database"}, "values": {"refractive_index_at_long_wavelengths": 2.51, "electronic_permittivity": 6.28, "refractive_index_at_589_nm": 2.63, "refractive_index_at_589_nm_by_polarisation": {"across c": 2.76, "along c": 2.35}, "birefringence_at_long_wavelengths": 0.339, "birefringence_at_589_nm": 0.402, "abbe_number": 17, "onset_of_direct_absorption_at_1_per_μm_eV": 3.68, "onset_above_band_gap_eV": 0.45, "onset_of_direct_absorption_at_10_per_μm_eV": 4.29, "direct_absorption_at_589_nm_per_μm": 0, "efficiency_of_an_ideal_solar_cell_0.5_μm_thick_by_direct_absorption_percent": 0.6}, "ground_state": {"method": "r²SCAN+rVV10", "program": "dft", "energy_above_hull_meV_per_atom": 0, "magnetic_order": "none"}, "notes_on_the_results": {"notes": ["Every transition is moved up by 0.71 eV, which makes the least direct gap 3.60 eV, as in HSE06. The band gap in HSE06 is 3.23 eV, and without phonons nothing is absorbed between the two.", "The transition across r²SCAN+rVV10's least direct gap, at a point near k = (0.36, 0.29, 0.02), is weak: its Kane energy 2|p|²/m is 0.12 eV, as a mean over polarisations (0.19 across c and 0.00 along c). The first transition at that point whose mean Kane energy is 1 eV or more lies 0.95 eV higher.", "Some polarisation reaches 1 per μm at 3.64 eV, and at 4.00 eV all of them do, a spread of 0.36 eV. By axis, it is first reached at 3.64 eV across c and 4.00 eV along c.", "Up to 11 eV, the mean ε₂, smoothed by 0.1 eV, has peaks of 12 at 5.2 eV, 9.6 at 7.2 eV and 9.3 at 8.0 eV."]}, "run_times": {"this_property": ["HSE06 single point with band energies (10 atoms, 4×4×4 k-mesh, bands at 4 k-points): 17 s on 16 vCPUs (AMD EPYC).", "r²SCAN+rVV10 single point with independent-particle optics (10 atoms, 98 k-points, 74 bands, k·p interpolation between the k-points): 25 s on 4 vCPUs (AMD EPYC).", "r²SCAN+rVV10 single point with independent-particle optics (10 atoms, 98 k-points, 1 k-point for the optics, 19 empty bands): 16 s on 4 vCPUs (AMD EPYC).", "Together these used 7.3 vCPU-minutes."]}}